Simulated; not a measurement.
{"material": "amorphous SiO₂/largely crystalline HfO₂ with an oxide layer of 75% Ac and 25% Ga", "family": "dipole layers between amorphous silica and largely crystalline hafnia", "design": {"dopant": "Ac", "codopant": "Ga", "share": 25}, "added_cations_1e14_per_cm2": {"Ac": 5.44, "Ga": 1.81}, "method": "Learned potentials made this structure. NEP89 quenched the two films, and PET-MAD relaxed them, and then, with every mass set to 25 u, melted the middle of the stack at 5000 K, held it at 3200 K for 4.5 ps, cooled it to 1400 K in 9 ps and then to 100 K, and relaxed it. r²SCAN at 500 eV (PAW, Γ point, dipole correction) then relaxed it for up to 12 steps, towards 0.12 eV/Å. Atoms tagged 0 stayed where the potentials put them, and those tagged 2 moved as one body. The undoped stacks' and crystalline oxides' values were calculated beforehand in the DFT code, with the same PAW files. A threshold shift is the vacuum step of a blank, which is the same stack with a layer of HfO₂, less this stack's.", "check_against_measurements": "This method missed its check: for six elements, differences between mean shifts were 0.32 V off, where 0.25 was allowed and predicting no change gives 0.44. That supports a large change's direction, and not its size. The other quantities are unchecked. No measured shift was compared for Ac. No measured shift was compared for Ga.", "limits": "There is no silicon channel, gate metal or fixed charge, and the layer was put at the interface by hand. The potentials have no explicit long-range electrostatics. PET-MAD's energies favour large dipoles more than r²SCAN's do, so it probably exaggerates differences between layers. The slab's free faces can set its gap. The melt's height is fixed by an assumed volume for each oxide, which the added thickness mostly repeats.", "note": "This is one small glass. Its step scatters from glass to glass by 0.6 to 1.2 V, depending on the layer, so only the mean of many is a prediction. A state's shares are as the DFT code divides it among the atoms, and another division would give other shares.", "zero_of_the_shifts": "The blank only adds HfO₂ to HfO₂, which should shift nothing, yet its vacuum step lies 0.26 ± 0.05 V from that of the stack with no layer, for an unknown cause. So the zero of these shifts is unsure by about that much, and those from the blank were mostly more negative than the measured ones.", "threshold_shift_of_all_cells_V": {"mean": -0.491, "standard_error": 0.072, "cells": 126, "mean_from_the_stack_with_no_layer": -0.238}, "r2SCAN": {"vacuum_step_hafnia_less_silica_eV": 0.122, "slab_gap_eV": 3.995, "highest_filled_state_shares": {"O": 0.95, "Si": 0.0, "Hf": 0.04, "Ac": 0.0, "Ga": 0.0}, "lowest_empty_state_shares": {"O": 0.67, "Si": 0.23, "Hf": 0.03, "Ac": 0.06, "Ga": 0.01}, "threshold_shift_V": -0.89, "largest_force_left_eV_per_angstrom": 0.12, "dopants": {"Ac": {"effective_coordination_number": 5.45, "oxygen_bond_angstrom": 2.532, "share_of_its_oxygens_on_Si": 0.45, "share_of_its_oxygens_on_Hf": 0.66}, "Ga": {"effective_coordination_number": 4.27, "oxygen_bond_angstrom": 1.897, "share_of_its_oxygens_on_Si": 0.11, "share_of_its_oxygens_on_Hf": 0.89}}, "Si_O_Si_bridges": 39, "oxygens_on_one_Si": 16, "O_O_bonds": 0}, "structure_from_the_learned_potentials": {"cell_angstrom": [10.5, 10.5, 30.0], "elements": "O Si Si O O Si Si O O Si O O O O O O Si Si O O O O O Si O O O O O Si O O Si Si Si O O O O O Si O Si O O Si O Si O O O O O O Si Si Si O Si O Si O O O O O Si Si Si O O O O O Hf O O O O O Hf O Hf O Hf O O O O Hf O O O O O Hf O Hf Hf O Hf O O Hf Hf O O O O Hf O O Hf O O Hf Hf O Hf Hf O Hf Hf O O O Hf O O O O Hf O Hf O O Hf Hf O O O O O O Ac O O Ac O Ac O O O O O O Ac O O Ac Ga Ga Ac O", "tags": "10001001011011011111001100001111101001110010110010011001110010110010011122221221212122121122222112222121121211221221121211111121211221122211111111111111111111111111", "positions_angstrom": [[3.08, 1.368, 10.2], [0.858, 0.258, 6.775], [0.683, 7.931, 6.427], [0.767, 7.976, 8.057], [0.204, 2.888, 12.788], [5.648, 7.048, 6.681], [1.409, 3.101, 6.84], [9.31, 7.134, 17.104], [6.904, 7.275, 5.629], [5.472, 8.88, 10.981], [9.758, 10.248, 12.856], [8.52, 2.298, 8.302], [7.847, 3.12, 16.713], [0.151, 4.159, 16.817], [2.857, 6.079, 8.147], [4.77, 7.483, 10.531], [1.145, 6.626, 12.41], [7.174, 3.216, 15.214], [6.427, 8.801, 12.262], [2.153, 8.289, 9.812], [10.346, 3.455, 6.582], [1.143, 9.414, 5.893], [4.257, 9.887, 11.426], [0.38, 9.673, 11.92], [4.306, 6.373, 6.026], [8.108, 4.556, 7.081], [7.948, 8.412, 7.714], [8.141, 2.042, 5.829], [0.032, 1.707, 10.257], [9.008, 2.17, 9.841], [10.248, 6.069, 11.7], [0.646, 5.842, 9.368], [5.468, 3.681, 10.246], [8.178, 8.204, 6.093], [9.385, 6.764, 18.682], [1.36, 10.481, 8.298], [1.685, 6.778, 5.899], [6.297, 9.464, 9.704], [8.528, 7.747, 19.681], [4.417, 6.726, 13.047], [8.206, 0.493, 6.383], [6.148, 6.028, 7.83], [0.45, 2.942, 11.267], [6.993, 0.261, 7.478], [1.054, 8.238, 12.407], [4.226, 6.32, 11.529], [1.627, 2.932, 8.427], [8.802, 3.104, 6.906], [10.375, 9.416, 10.348], [5.395, 8.51, 7.411], [6.852, 3.969, 9.332], [8.028, 1.483, 10.808], [2.508, 6.24, 11.134], [9.749, 0.4, 6.897], [2.838, 5.842, 6.553], [2.728, 2.838, 9.628], [9.82, 5.5, 10.213], [5.059, 5.023, 11.114], [6.639, 9.308, 8.146], [1.596, 1.596, 6.207], [3.234, 0.646, 11.641], [2.412, 4.269, 6.267], [4.137, 3.538, 9.258], [0.467, 6.508, 18.884], [9.667, 7.594, 5.904], [8.064, 9.692, 5.388], [2.038, 6.695, 9.428], [0.899, 9.18, 9.148], [7.376, 5.182, 8.398], [8.494, 5.946, 9.393], [1.738, 0.094, 11.994], [1.888, 3.558, 10.845], [4.527, 6.489, 22.801], [4.197, 8.238, 24.612], [3.048, 9.989, 24.186], [7.006, 4.739, 24.565], [3.142, 6.748, 18.843], [9.45, 8.242, 24.609], [7.048, 9.992, 22.606], [6.066, 4.7, 20.838], [0.385, 1.239, 23.079], [2.635, 8.343, 16.509], [5.641, 4.738, 23.087], [5.391, 3.094, 18.806], [3.051, 2.988, 24.183], [1.754, 4.744, 24.562], [3.028, 4.714, 20.47], [7.054, 6.483, 22.604], [2.823, 2.276, 19.286], [6.992, 6.527, 20.43], [4.524, 2.989, 22.793], [4.523, 9.992, 22.801], [9.776, 6.492, 22.796], [1.752, 1.239, 24.552], [9.449, 4.744, 24.612], [4.409, 8.267, 19.365], [5.842, 8.124, 20.855], [8.304, 6.489, 24.189], [5.64, 1.241, 23.09], [9.447, 1.235, 24.607], [8.303, 2.99, 24.194], [0.622, 1.298, 16.946], [1.799, 2.993, 22.599], [4.51, 1.218, 18.907], [1.742, 10.088, 17.08], [7.055, 2.99, 22.608], [5.372, 7.818, 15.655], [9.775, 2.993, 22.804], [0.231, 9.395, 15.863], [1.651, 9.806, 20.489], [9.769, 9.989, 22.791], [7.008, 8.239, 24.558], [9.109, 3.623, 18.137], [1.799, 9.986, 22.599], [1.804, 6.489, 22.599], [6.236, 9.455, 16.349], [1.8, 6.508, 20.484], [4.194, 1.244, 24.611], [3.811, 1.728, 15.028], [3.051, 6.488, 24.187], [5.215, 10.484, 15.031], [4.338, 4.868, 18.991], [1.528, 3.116, 20.566], [0.477, 9.779, 18.795], [0.695, 1.147, 20.963], [0.349, 3.021, 18.979], [0.39, 4.743, 23.085], [3.062, 8.242, 20.841], [1.756, 8.241, 24.556], [3.504, 1.321, 17.071], [0.533, 8.208, 20.993], [8.303, 9.988, 24.188], [7.005, 1.243, 24.567], [1.809, 2.853, 17.345], [8.505, 5.378, 19.007], [4.196, 4.735, 24.606], [0.389, 8.243, 23.081], [5.637, 8.24, 23.087], [5.603, 2.716, 15.116], [5.434, 9.817, 18.24], [5.597, 1.317, 20.742], [3.11, 10.05, 19.072], [3.788, 1.385, 12.958], [8.177, 2.398, 19.585], [10.459, 1.385, 14.59], [9.655, 3.856, 10.442], [3.083, 4.51, 17.485], [6.735, 0.977, 12.666], [5.642, 2.494, 11.244], [8.77, 10.416, 19.709], [5.658, 6.507, 18.9], [7.797, 8.772, 15.155], [2.26, 2.93, 15.337], [8.035, 2.113, 14.327], [8.051, 9.92, 17.499], [7.286, 4.729, 14.655], [3.412, 8.72, 14.306], [2.353, 0.184, 15.06], [1.58, 6.204, 13.854], [1.498, 6.173, 16.508], [6.601, 2.896, 20.454], [9.139, 8.862, 16.428], [6.821, 6.888, 13.997], [0.557, 4.845, 21.02]]}, "structure_after_r2SCAN": {"cell_angstrom": [10.5, 10.5, 30.0], "elements": "O Si Si O O Si Si O O Si O O O O O O Si Si O O O O O Si O O O O O Si O O Si Si Si O O O O O Si O Si O O Si O Si O O O O O O Si Si Si O Si O Si O O O O O Si Si Si O O O O O Hf O O O O O Hf O Hf O Hf O O O O Hf O O O O O Hf O Hf Hf O Hf O O Hf Hf O O O O Hf O O Hf O O Hf Hf O Hf Hf O Hf Hf O O O Hf O O O O Hf O Hf O O Hf Hf O O O O O O Ac O O Ac O Ac O O O O O O Ac O O Ac Ga Ga Ac O", "tags": "10001001011011011111001100001111101001110010110010011001110010110010011122221221212122121122222112222121121211221221121211111121211221122211111111111111111111111111", "positions_angstrom": [[3.097, 1.289, 10.046], [0.858, 0.258, 6.775], [0.683, 7.931, 6.427], [0.767, 7.976, 8.057], [0.124, 3.06, 12.661], [5.648, 7.048, 6.681], [1.409, 3.101, 6.84], [8.495, 7.094, 16.817], [6.904, 7.275, 5.629], [5.419, 8.783, 10.922], [9.686, 10.132, 12.765], [8.52, 2.298, 8.302], [7.355, 2.872, 16.586], [-0.346, 4.077, 16.613], [2.857, 6.079, 8.147], [4.723, 7.401, 10.426], [1.12, 6.574, 12.356], [6.777, 3.13, 15.072], [6.359, 8.679, 12.198], [2.149, 8.288, 9.808], [10.346, 3.455, 6.582], [1.143, 9.414, 5.893], [4.217, 9.817, 11.33], [0.307, 9.584, 11.832], [4.306, 6.373, 6.026], [8.108, 4.556, 7.081], [7.948, 8.412, 7.714], [8.141, 2.042, 5.829], [-0.013, 1.698, 10.224], [8.954, 2.186, 9.862], [10.225, 6.031, 11.648], [0.644, 5.848, 9.321], [5.434, 3.637, 10.172], [8.178, 8.204, 6.093], [8.588, 6.666, 18.384], [1.36, 10.481, 8.298], [1.685, 6.778, 5.899], [6.285, 9.43, 9.692], [7.764, 7.638, 19.416], [4.428, 6.684, 12.984], [8.206, 0.493, 6.383], [6.148, 6.028, 7.83], [0.463, 2.961, 11.164], [6.993, 0.261, 7.478], [1.015, 8.178, 12.332], [4.222, 6.261, 11.483], [1.627, 2.932, 8.427], [8.802, 3.104, 6.906], [10.28, 9.316, 10.268], [5.395, 8.51, 7.411], [6.852, 3.969, 9.332], [7.97, 1.563, 10.86], [2.486, 6.205, 11.096], [9.749, 0.4, 6.897], [2.838, 5.842, 6.553], [2.772, 2.79, 9.572], [9.813, 5.508, 10.153], [5.017, 4.958, 11.048], [6.639, 9.308, 8.146], [1.596, 1.596, 6.207], [3.148, 0.544, 11.486], [2.412, 4.269, 6.267], [4.142, 3.522, 9.124], [-0.329, 6.435, 18.636], [9.667, 7.594, 5.904], [8.064, 9.692, 5.388], [2.036, 6.693, 9.423], [0.899, 9.18, 9.148], [7.376, 5.182, 8.398], [8.478, 5.971, 9.363], [1.637, 0.017, 11.722], [1.95, 3.487, 10.809], [3.83, 6.363, 22.531], [3.5, 8.112, 24.342], [2.352, 9.863, 23.916], [6.309, 4.613, 24.296], [2.337, 6.47, 18.55], [8.753, 8.116, 24.339], [6.352, 9.866, 22.337], [5.342, 4.597, 20.608], [-0.312, 1.113, 22.81], [2.74, 8.371, 16.839], [4.945, 4.612, 22.818], [4.859, 2.988, 18.576], [2.355, 2.862, 23.914], [1.057, 4.618, 24.292], [2.312, 4.604, 20.264], [6.358, 6.357, 22.335], [2.299, 2.277, 19.054], [6.205, 6.46, 20.15], [3.828, 2.863, 22.523], [3.826, 9.866, 22.532], [9.079, 6.366, 22.526], [1.056, 1.113, 24.282], [8.752, 4.618, 24.343], [3.638, 8.104, 18.829], [5.075, 7.998, 20.554], [7.608, 6.363, 23.919], [4.943, 1.115, 22.821], [8.75, 1.109, 24.338], [7.606, 2.864, 23.924], [0.213, 1.087, 16.652], [1.102, 2.867, 22.33], [4.012, 1.108, 18.722], [1.42, 10.004, 16.959], [6.358, 2.864, 22.338], [5.344, 7.804, 15.687], [9.078, 2.867, 22.534], [0.15, 8.707, 15.951], [1.046, 9.674, 20.235], [9.072, 9.863, 22.521], [6.311, 8.113, 24.288], [8.541, 3.507, 17.979], [1.102, 9.86, 22.329], [1.107, 6.362, 22.33], [6.022, 9.53, 16.28], [1.05, 6.366, 20.199], [3.497, 1.118, 24.342], [3.434, 1.574, 14.869], [2.354, 6.362, 23.917], [4.878, 10.396, 14.926], [3.644, 4.666, 18.776], [0.884, 2.973, 20.295], [0.01, 9.65, 18.542], [0.007, 1.009, 20.713], [-0.227, 2.782, 18.684], [-0.307, 4.617, 22.815], [2.352, 8.057, 20.396], [1.059, 8.115, 24.286], [3.043, 1.214, 16.889], [-0.177, 8.124, 20.745], [7.606, 9.862, 23.918], [6.309, 1.117, 24.297], [1.274, 2.762, 17.088], [7.776, 5.26, 18.682], [3.499, 4.609, 24.337], [-0.308, 8.117, 22.811], [4.941, 8.114, 22.818], [5.238, 2.581, 14.889], [5.025, 9.839, 18.085], [5.029, 1.24, 20.568], [2.594, 10.074, 18.945], [3.593, 1.313, 12.808], [7.613, 2.346, 19.451], [10.161, 1.453, 14.326], [9.68, 3.865, 10.304], [2.558, 4.349, 17.156], [6.45, 0.858, 12.636], [5.494, 2.394, 11.101], [8.127, 10.294, 19.74], [4.886, 6.339, 18.608], [7.638, 9.132, 14.986], [1.799, 2.702, 15.083], [7.734, 2.148, 14.15], [7.786, 9.923, 17.444], [6.929, 4.671, 14.647], [3.273, 8.47, 14.411], [2.037, -0.067, 14.882], [1.54, 6.176, 13.808], [0.92, 6.195, 16.43], [6.002, 2.836, 20.23], [8.895, 8.908, 16.359], [6.858, 6.906, 14.08], [-0.169, 4.676, 20.731]]}, "run_times": ["melt and quench of 2 cells with the learned potential PET-MAD, 64 runs (164 atoms): 3,773 to 7,438 s each on 4 vCPUs (AMD EPYC).", "r²SCAN relaxation, 128 runs (164 atoms): 340 to 8,489 s each on 16 vCPUs (AMD EPYC, Intel Xeon).", "HSE06 single point, 4 runs (164 atoms): 819 to 1,460 s each on 16 vCPUs (AMD EPYC)."]}